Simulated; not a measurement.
{"formula": "BiPtGaO6", "space_group": "P-31c", "property": "electric field gradients and quadrupole couplings", "method": {"name": "r²SCAN", "program": "dft", "known_error": "In our tests on 74 crystals, 83 quadrupole couplings of various elements lay typically 10% from the measured ones, and within 25% four times in five, though small ones can be far off."}, "notes": ["The gradients are for atoms at rest. Vzz is the tensor's principal value of largest size. A coupling is the size of eQVzz/h, for the isotope's tabulated quadrupole moment Q (Stone, IAEA, INDC(NDS)-0833, 2021, and for Bi arXiv:2503.19488). The gradients are calculated with harder PAW data than usual, which can change the gradients at elements other than Bi by about a tenth.", "Spin–orbit coupling is left out, which can move the gradients at and beside Bi and Pt. In our tests it moved some heavy elements' by next to nothing, and Bi's in Bi₂Se₃ by over half."], "caution": "Some of these results are doubtful; see the notes after them.", "values": {"sites": {"Bi": {"Vzz_1e21_V_per_m2": -7.02, "asymmetry": 0.0, "Vzz_axis": "along c", "isotope": "209Bi", "quadrupole_coupling_size_MHz": 71.6, "highest_NQR_line_MHz": 11.9}, "Pt": {"Vzz_1e21_V_per_m2": null}, "Ga": {"Vzz_1e21_V_per_m2": 1.54, "asymmetry": 0.0, "isotope": "69Ga", "quadrupole_coupling_size_MHz": 6.35, "highest_NQR_line_MHz": 3.18}, "O": {"Vzz_1e21_V_per_m2": -14.0, "asymmetry": 0.7, "isotope": "17O", "quadrupole_coupling_size_MHz": 8.65, "highest_NQR_line_MHz": 2.41}}}, "structure": {"cell": {"a": 5.127, "c": 9.09}, "sites": [["Bi", "2b", 0, 0, 0], ["Pt", "2c", "1/3", "2/3", 0.25], ["Ga", "2d", "2/3", "1/3", 0.25], ["O", "12i", -0.0034, 0.3525, 0.1319]], "relaxed_in": "r²SCAN", "starting_structure": "a calculated one from the Alexandria database"}, "ground_state": {"method": "r²SCAN", "program": "dft", "energy_above_hull_meV_per_atom": 87, "magnetic_order": "none"}, "notes_on_the_results": {"notes": ["In 10²¹ V/m², Vzz comes out as −4.49 (asymmetry 0.00) at Pt. That isn't given as a value, since it's what is left of large parts that cancel, on which our codes have disagreed.", "By Löwdin's projections, Bi's p orbital along the axis of Vzz holds 0.55 electrons, and the two across it 0.52 each on average. These counts move charge from anions to cations, so they compare only between sites with like neighbours, and to about 0.03 electron. In our tests an imbalance of under 0.2 electron followed the gradient poorly.", "At Ga and O, a coarser mesh of k-points may change the gradient by up to a quarter, or by 0.04 × 10²¹ V/m² where it is small.", "The remaining notes are on the crystal's structure and ground state.", "Spin–orbit coupling takes the ground state's density of states at the Fermi level from 0.14 to 0.17 per eV per atom."]}, "run_times": {"this_property": ["r²SCAN single point with electric field gradients, 2 runs (18 atoms, 800 eV cutoff): 24 s (600 k-points) and 39 s (1,183 k-points) on 16 vCPUs (AMD EPYC).", "r²SCAN single point (18 atoms, 600 k-points): 12 s on 16 vCPUs (AMD EPYC).", "Together these used 20 vCPU-minutes."]}}